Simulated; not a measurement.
{"formula": "CdZnSe2", "space_group": "I-42d", "property": "point defect", "of": {"defect": "In on Cd's site"}, "method": {"name": "DD-RSH-CAM supercell at one k-point, with the atoms held where r²SCAN+rVV10 left them after a search in PBEsol, and corrected for its size", "program": "VASP 6.6.1, with our DFT code for the band gap and the permittivities, and pydefect 0.10.1 for the correction", "known_error": "Seventeen donors' levels were 0.19 eV from measured ones on average, but the six deeper than 0.1 eV were 0.4 off and the worst 1.7."}, "notes": ["Charges from +1 to −1 were calculated, in a supercell of 48 atoms whose images lie 11.0 Å apart. There, at one mean-value k-point, away from Γ, VASP relaxed eleven defect structures with PBEsol, and then, with r²SCAN+rVV10, the best at each charge that the defect held. A relaxation stops, often at its first step in the second functional, once it is predicted to gain under 4 meV more in the first or 8 meV in the second, and that gain is counted. One that runs out of steps may have up to 50 meV left. The size correction (after Kumagai and Oba) uses a static permittivity of 9.7.", "Only the nearest neighbours are listed, so longer bonds may be left out.", "A shallow level's depth isn't the hybrid's own, since the model takes its mass and permittivity from the study in r²SCAN.", "The remaining notes are on the crystal's structure and ground state.", "The gap in r²SCAN+rVV10 is typically 20 to 30% too narrow, by our tests."], "structure": {"cell": {"a": 5.895, "c": 11.604}, "sites": [["Cd", "4a", 0, 0, 0], ["Zn", "4b", 0, 0, 0.5], ["Se", "8d", 0.278, 0.25, 0.125]], "relaxed_in": "r²SCAN+rVV10", "starting_structure": "a calculated one from the Alexandria database"}, "values": {"host_band_gap_eV": 2.46, "stable_charges": [1, 0], "transition_levels": [{"charges": "+1/0", "above_valence_band_eV": 2.44, "below_conduction_band_eV": 0.02, "kind": "shallow donor"}]}, "ground_state": {"method": "r²SCAN+rVV10", "program": "our DFT code", "energy_above_hull_meV_per_atom": 4, "magnetic_order": "none"}, "notes_on_the_results": {"notes": ["VASP then ran DD-RSH-CAM on three of the defect's structures and on the perfect cell, with the atoms held. Those are the states that were stable in r²SCAN or might become so, and the hybrid hasn't tested any other charge. The valence-band top is the perfect cell's highest level, moved by r²SCAN's step from its k-point to the true top, and the gap of 2.5 eV is DD-RSH-CAM's by our DFT code. DD-RSH-CAM's share of exact exchange falls from 100% at short range to 15% at long range, which is the inverse of the crystal's electronic permittivity, and is half way between at 0.4 Å.", "As the Fermi level rises through the gap, the defect's charge goes from +1 to 0. (+1/0) is shallow: no deeper state of its electron was found, and a hydrogen-like model with a calculated band mass of 0.12 free-electron masses binds it by roughly 0.018 eV. No negative state was found to be stable in the gap (though the crossing (+1/−1) lies only 0.48 eV inside the conduction band).", "Counting from the valence-band top, the study from r²SCAN+rVV10's energies, in HSE06's gap of 1.9 eV, has (+1/0) shallow, about 0.018 eV from the conduction-band bottom by a hydrogen-like model.", "At a charge of +1, it has 4 Se at 2.59 Å, where Cd had 4 Se at 2.64 Å."]}, "run_times": {"this_property": ["Our DFT code, r²SCAN DFPT permittivity and Born charges with their ground state (8 atoms, 147 k-points, further k-points of its own for the field's response): 32 s on 16 vCPUs (AMD EPYC).", "Our DFT code, RPA@r²SCAN dielectric matrix at one q-point with its ground state (8 atoms, 4 k-points, 841 empty bands, 150 eV screening cutoff): 23 s on 16 vCPUs (AMD EPYC).", "Our DFT code, DD-RSH-CAM single point (8 atoms, 75 k-points): 61 s on 16 vCPUs (AMD EPYC).", "Our DFT code, r²SCAN single point, 2 runs (8 atoms): 6 s (75 k-points) and 8 s (200 k-points) on 4 vCPUs (AMD EPYC).", "Our DFT code, r²SCAN single point with band energies, 3 runs (8 atoms): from 6 s (75 k-points, bands at 3 k-points) to 10 s (5×5×5 k-mesh, bands at 4 k-points) on 4 vCPUs (AMD EPYC), summing to 26 s.", "Our DFT code, HSE06 single point (8 atoms, 75 k-points): 26 s on 16 vCPUs (AMD EPYC).", "Our DFT code, r²SCAN DFPT Γ-point phonons, permittivity and Born charges with their ground state (8 atoms, 147 k-points, further k-points of its own for the field's response): 54 s on 16 vCPUs (AMD EPYC).", "pydefect, finite-size charge corrections, 18 runs: 2 to 3 s each on 4 vCPUs (AMD EPYC), summing to 40 s.", "Its runs, timed or not, include those on the perfect crystal, and the semilocal search for the defect's structures."]}}